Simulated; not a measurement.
{"formula": "AgAu7Ga2Sn2", "space_group": "I4/mmm", "property": "plasma frequency and Fermi velocity", "method": {"name": "r²SCAN", "program": "The DFT code and BoltzTraP2 26.3.1", "known_error": "In our tests on 28 metals, its plasma frequencies missed the measured ones by 13% in the median and were mostly too high, most of all in the magnets Fe and FeSn, at 1.7 and 2.6 times the measured."}, "notes": ["BoltzTraP2 interpolated the bands from 14688 irreducible k-points. The sums over the Fermi surface are at 300 K, without spin–orbit coupling. The plasma frequency is Drude's, unscreened. All electrons are taken to have one mean free path λ, which isn't calculated. Correlations that make electrons heavier are left out."], "values": {"plasma_frequency_eV": 5.16, "rms_fermi_velocity_1e5_m_per_s": 8.44, "resistivity_times_mean_free_path_1e-16_ohm_m2": 17.6, "lowest_plasma_frequency_eV": 3.44, "highest_plasma_frequency_eV": 5.84, "resistivity_times_mean_free_path_along_best_axis_1e-16_ohm_m2": 14.0, "resistivity_times_mean_free_path_along_worst_axis_1e-16_ohm_m2": 37.0}, "structure": {"cell": {"a": 3.961, "c": 32.456}, "sites": [["Ag", "2a", 0, 0, 0], ["Au", "2b", 0, 0, 0.5], ["Au", "4e", 0, 0, 0.301], ["Au", "8g", 0, 0.5, 0.0694], ["Ga", "4e", 0, 0, 0.3775], ["Sn", "4e", 0, 0, 0.2138]], "relaxed_in": "r²SCAN", "starting_structure": "a calculated one from the Alexandria database"}, "ground_state": {"method": "r²SCAN", "program": "dft", "energy_above_hull_meV_per_atom": 67, "magnetic_order": "none"}, "notes_on_the_results": {"notes": ["The plasma frequency is 5.84 eV in the ab plane and 3.44 along c, with a root mean square of 5.16. On their own k-mesh, these sums have 0.30 states per eV and atom at the Fermi level.", "The resistivity times λ is 14.0 × 10⁻¹⁶ Ω m² in the ab plane and 37.0 along c, with a harmonic mean of 17.6.", "The remaining notes are on the crystal's structure and ground state.", "The crystal's relaxation began in space group C2/m with 12 atoms in the primitive cell, and ended within 0.03 Å of the higher symmetry of space group I4/mmm."]}, "run_times": {"this_property": ["r²SCAN single point with band energies, 37 runs (12 atoms, 192 k-points): from 11 s (bands at 82 k-points) to 3.1 min (bands at 605 k-points) on 16 vCPUs, summing to 58 min.", "BoltzTraP2, band interpolation and Boltzmann transport, 4 runs (12 atoms, 13 bands): from 9 s (82 irreducible k-points) to 36 s (1,814 irreducible k-points) on 4 vCPUs (Intel Xeon), summing to 74 s.", "BoltzTraP2, band interpolation and Boltzmann transport, 2 runs (12 atoms, 13 bands): 81 s (5,066 irreducible k-points) and 13 min (14,688 irreducible k-points) on 32 vCPUs.", "Together these used 23 vCPU-hours."]}}